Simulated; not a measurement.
{"title": "Diffusion of Ir through ordered TiAlN₂, by N vacancies", "series": ["Guests in ordered TiAlN₂, on the N site", "Ir in conducting nitrides, on a non-metal's site"], "method": "Plane-wave PAW DFT in our DFT code, in a neutral periodic cell of the ideal crystal, of fixed size, at 0 K, with no zero-point energy or spin–orbit coupling. The learned potential PET-OMat-S 1.0 proposed starting structures, and gives none of the values. r²SCAN relaxed them with quicker settings: a 2×2×2 k-mesh, a smearing of 0.2 eV, coarser grids, larger cores for a host's late metals, and plane waves that fade out around 390 eV. r²SCAN's energies are single points at those structures, on a 6×6×6 mesh (interpolated from a coarser one) with that cutoff at 570 eV and a search for lower electronic and magnetic states, and are extrapolated from a smearing of 0.1 eV to none. PBEsol, RPBE and optB86b-vdW gave single points on the coarse mesh, with spin only where r²SCAN has moments and with those structures stretched to each one's own lattice, and take r²SCAN's correction for the mesh.", "search": "The potential found 15 forms and tried 68 paths between them. r²SCAN then made 20 relaxations, screened the saddles that could matter by single points, and made 14 climbing-image elastic bands, from bent starts. No saddle's vibrations were calculated. The search allows one vacancy, within 5.1 Å of the guest, and at most one host atom on a wrong site, so it leaves out clusters of vacancies. This is diffusion through the perfect lattice, while in a real film grain boundaries are often much faster.", "definitions": "The migration barrier is the highest saddle of the lowest path found on which the guest can travel without end, over the defect's lowest form. The pair has to travel as a whole, so the vacancy must also get round the guest, or leave it and come back. A binding energy is positive where the two attract. The activation energies are the highest saddle over the lone guest on its site, with and without the cost of making the vacancy, and hold at low temperature while few guests are paired. But where a vacancy costs less than the binding energy, most guests on these sites are paired in equilibrium, so the one with equilibrium vacancies counts from the pair, and equals the migration barrier. Clusters aren't allowed for. A guest that prefers another sort of site has to pay that difference too. A removed host atom joins its own pure element (hexagonal close-packed Ti; face-centred cubic Al; N₂ gas), so energies for different sites aren't for one equilibrium. A relaxation volume is by how much the defect would swell the crystal at a fixed shape (which the bulk modulus also assumes), and directions are on the conventional cell's three axes.", "known_errors": "Against measurements, the main method's activation energies with equilibrium vacancies, taken at a pure element's chemical potential or midway between the two and not at these records' narrower limits, were 51% off on average (2.25 eV, and at worst 101% too high, for Mo in MoSi₂) for 10 cases in TiC, ZrC, NbC, NiAl, MoSi₂, TiSi₂, CoSi₂ and TiN, and 9 were too high. That misses our mark for the values. The other functionals erred alike. The cell's size and the search's limits explain a part. The rest, which wasn't tested, is probably that real samples are off stoichiometry, and diffuse by clusters of defects or along boundaries. So diffusion in a real film may be many decades faster. The barrier wasn't checked apart from the other terms. In tests, a final mesh 1.6 times as dense moved 9 barriers by 0.01 eV on average (0.4% of their size, and 0.03 eV at most), and 21 vacancies' formation energies by 0.03 eV on average (1.4% of their size, and 0.13 eV at most). Cells of twice the size moved 14 barriers by 0.09 eV on average (3.0% of their size, and 0.39 eV at most), and 12 vacancies' formation energies by 0.07 eV on average (2.3% of their size, and 0.29 eV at most). VASP in our DFT code's place moved 7 barriers by 0.01 eV on average (0.3% of their size, and 0.02 eV at most), and 4 vacancies' formation energies by 0.01 eV on average (0.3% of their size, and 0.02 eV at most). The search can miss a lower path or form. Of 53 routes that a test searched again, twice as hard and with other potentials, 4 ended with a saddle or a resting form over 0.1 eV lower, and 2 with one that much higher, by up to 23% of the barrier. Binding energies are less sure in proportion. The denser mesh moved 7 of them by 0.03 eV on average (9% of their size, and 0.06 eV at most), and the larger cells moved 10 by 0.04 eV (10%, and 0.14 eV at most).", "host": {"name": "ordered TiAlN₂", "structure": "rock salt with its two metals in the γ-LiFeO₂ order, as a model of the random alloy", "space_group": "I4_1/amd (141)", "r²SCAN lattice constants, Å": [4.155, 4.155, 8.316], "r²SCAN bulk modulus, GPa": 278, "supercell": "128 sites, at least 11.75 Å from their images", "formation energy, eV per atom": {"r²SCAN": -1.56, "PBEsol": -1.51, "RPBE": -1.14, "optB86b-vdW": -1.54}, "r²SCAN mean Bader charges, e": {"Ti": 1.84, "Al": 2.54, "N": -2.19}}, "values": {"migration barrier, eV": {"r²SCAN": 3.82, "PBEsol": 3.54, "RPBE": 3.36, "optB86b-vdW": 3.6}, "vacancy's formation energy, eV": {"against pure N": {"r²SCAN": 4.14, "PBEsol": 3.79, "RPBE": 3.1, "optB86b-vdW": 3.96}}, "activation energy with equilibrium vacancies, eV": {"against pure N": {"r²SCAN": 6.57, "PBEsol": 6.16, "RPBE": 5.24, "optB86b-vdW": 6.35}}, "binding energy of the lowest pair, eV": {"r²SCAN": 1.39, "PBEsol": 1.18, "RPBE": 1.22, "optB86b-vdW": 1.21}, "activation energy at a fixed concentration of vacancies, eV": {"r²SCAN": 2.43, "PBEsol": 2.37, "RPBE": 2.14, "optB86b-vdW": 2.39}, "r²SCAN binding energy of a pair 5.01 Å apart, partly with the quicker settings, eV": 0.05, "the path's highest hop that moves the guest": {"in which": "the guest moves 2.21 Å", "its top over the lowest pair, eV": {"r²SCAN": 1.25, "PBEsol": 1.08, "RPBE": 1.09, "optB86b-vdW": 1.16}}, "directions": "That barrier is for travel in all three dimensions.", "agreement": "r²SCAN, PBEsol, RPBE and optB86b-vdW put the migration barrier from 3.36 to 3.82 eV, a spread of 12% of r²SCAN's value."}, "rates": {"about": "Each is log₁₀ of a rate in s⁻¹, as ν exp(−E/kT) with that functional's energy. ν is 12 THz, the frequency in a sine-shaped well of the limiting hop's r²SCAN height, length and mass. That leaves out the entropy and the number of equivalent hops, which can add two or more decades, and an error of 0.1 eV is 0.75 decades at 400 °C.", "one pair's passages over the highest saddle": {"100 °C": {"r²SCAN": -38.6, "PBEsol": -34.8, "RPBE": -32.3, "optB86b-vdW": -35.6}, "400 °C": {"r²SCAN": -15.6, "PBEsol": -13.5, "RPBE": -12.1, "optB86b-vdW": -13.9}, "800 °C": {"r²SCAN": -4.9, "PBEsol": -3.6, "RPBE": -2.7, "optB86b-vdW": -3.9}}}, "the lowest form, in r²SCAN": {"form": "The guest lies off the sites, 1.02 Å from the nearest. Empty sites: N (1.0 Å from the guest), N (1.9 Å from the guest).", "guest's nearest atoms' distances, Å": {"Al": [2.17, 2.18], "Ti": [2.27, 2.59, 2.61], "N": [2.4, 2.41]}, "guest's Bader charge, e": -2.56, "guest's Bader volume, Å³": 24.4, "guest's moment, μB": 0.01, "relaxation volume, Å³": 18.4, "atoms around the guest (x y z from it, Å)": "Al 0.80 -1.05 1.72; Al 0.77 1.77 -1.02; Ti -1.93 -0.81 -0.88; N -1.77 -0.71 1.44; N -1.78 1.39 -0.85; Ti -1.73 1.38 1.35; Ti 2.44 -0.64 -0.64; Al 0.42 -2.73 -0.68; Ti 0.42 -0.66 -2.76; Ti 2.47 1.36 1.32; N 2.64 1.48 -0.88; N 2.65 -0.76 1.55; N 0.44 1.44 -2.81; N 0.46 -2.87 1.32; N -1.70 -2.79 -0.83; N -1.66 -0.69 -2.92"}, "the highest saddle, in r²SCAN": {"on a hop in which": "an atom of N moves 3.13 Å", "guest's nearest atoms' distances, Å": {"N": [2.03], "Al": [2.23, 2.25, 2.58], "Ti": [2.26, 2.47]}, "guest's Bader charge, e": -2.11, "guest's Bader volume, Å³": 22.0, "guest's moment, μB": 0.01, "relaxation volume, Å³": 23.1, "atoms around the guest (x y z from it, Å)": "N -0.45 -0.56 -1.90; Al 0.54 -1.99 0.85; Al 0.70 0.83 -1.97; Ti -2.04 0.52 0.82; Ti 2.36 0.42 0.57; Al 0.31 2.49 0.59; N -1.92 -1.68 0.74; Ti 0.30 0.42 2.69; Ti -1.81 -1.68 -1.35; N 0.34 2.61 -1.47; N 2.50 0.47 -1.66; N 2.48 -1.74 0.74; Ti 2.30 -1.64 -1.45; N 0.30 -1.70 2.68; N -1.85 2.52 0.73; Ti -1.78 2.42 -1.47; N -1.78 0.41 2.83"}, "path": {"about": "Energies here are r²SCAN's with the quicker settings, over form A, which is the lowest with the final ones. These hops can be repeated without end, and each round advances the guest by 2.08 Å along [0 1 0] on average.", "forms": {"A": {"energy, eV": 0.0, "form": "The guest lies off the sites, 1.02 Å from the nearest. Empty sites: N (1.0 Å from the guest), N (1.9 Å from the guest)."}, "B": {"energy, eV": 0.35, "form": "The guest lies off the sites, 0.71 Å from the nearest. Empty sites: N (0.7 Å from the guest), N (2.4 Å from the guest)."}, "C": {"energy, eV": 0.88, "form": "The guest is on a site of N, 0.41 Å from its centre. Empty site: N (2.7 Å from the guest)."}}, "hops": [{"from": "A", "to": "B", "in which": "an atom of N moves 3.13 Å", "top, eV": 3.8}, {"from": "B", "to": "C", "in which": "the guest moves 2.21 Å", "top, eV": 1.29}, {"from": "C", "to": "B", "in which": "the guest moves 2.24 Å", "top, eV": 1.29}, {"from": "B", "to": "A", "in which": "an atom of N moves 3.13 Å", "top, eV": 3.8}, {"from": "A", "to": "A", "in which": "the guest moves 0.94 Å", "top, eV": 0.06}]}, "run_times": ["r²SCAN relaxation of the perfect supercell, in our DFT code (128 atoms): 61 s on 16 vCPUs (AMD EPYC).", "r²SCAN single points at the full cutoff, on the fine mesh with a search for lower electronic states, and on the coarse mesh, in our DFT code, 2 runs (127 to 128 atoms): 1,390 to 1,882 s each on 16 vCPUs (AMD EPYC, Intel Xeon).", "single points in PBEsol, RPBE, optB86b-vdW, in our DFT code, 2 runs (127 to 128 atoms): 119 to 121 s each on 8 vCPUs (AMD EPYC).", "relaxations of a reference crystal or molecule in each functional, in our DFT code, 10 runs (1 to 8 atoms): 6 to 370 s each on 8 vCPUs (AMD EPYC, Intel Xeon).", "a search for forms and paths with the learned potential PET-OMat-S 1.0, which only proposes structures (127 atoms): 666 s on 8 vCPUs (AMD EPYC).", "a stretch of the search for the lowest path, which is many r²SCAN relaxations and elastic bands, in our DFT code (127 atoms): 831 s on one H100.", "r²SCAN single points at the full cutoff, on the fine mesh with a search for lower electronic states, and on the coarse mesh, in our DFT code, 7 runs (127 to 128 atoms): 42 to 96 s each on one H100.", "single points in PBEsol, RPBE, optB86b-vdW, in our DFT code, 2 runs (127 to 128 atoms): 11 to 72 s each on one H100.", "a search for single sites' forms with the learned potential PET-OMat-S 1.0, which only proposes structures, 2 runs (127 to 128 atoms): 76 to 343 s each on 4 vCPUs (Intel Xeon).", "r²SCAN relaxations of one site, in our DFT code, 2 runs (127 to 128 atoms): 102 to 126 s each on 8 vCPUs (AMD EPYC, AMD EPYC 9755)."]}